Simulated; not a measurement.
{"material": "amorphous Y₀.₉Ta₀.₁O₁.₆ on monolayer MoSe₂", "family": "amorphous insulators on monolayer channels", "design": {"channel": "MoSe2", "host": "Y", "guest": "Ta", "share": 0.1, "nitrogen": 0}, "what": "one periodic stack of partly crystallised Y₀.₉Ta₀.₁O₁.₆ and monolayer MoSe₂, with two interfaces", "formula": "Mo12Ta4Y40H8O74Se24", "method": "A stack is periodic, with one perfect trigonal prismatic sheet of 12 formula units between the two faces of a film of the insulator. The film was melted and quenched alone by the learned potential PET-MAD, with every mass set to 25 u, and four hydrogens on each face, which extra anions balance (two H₂O in an oxide). Restraints kept it within 21 Å, the anions apart, and each hydrogen on an anion near its face. That potential, with D3's dispersion, laid the sheet on the film and set the stack's height. Then r²SCAN+rVV10 relaxed its atoms for up to about eight steps at Γ, and r²SCAN at one other k-point lined up the sheet and the film's middle by the potentials at their atoms. The insulator's edges are medians over 6 cells of the glass alone, which PET-MAD quenched and r²SCAN relaxed. They are from PBE0 with 1/ε∞ of exact exchange, in one snapshot of PET-MAD's zero-point and 300 K vibrations. The sheet is cut from the 2H crystal, as r²SCAN+rVV10 relaxes that. Its edges are the free sheet's in HSE06, each moved as spin–orbit coupling moves r²SCAN's. The code is our DFT code, but for the crystal, the spin–orbit shifts and the glass's ε∞, which are VASP's.", "check_against_measurements": {"summary": "This method failed its check, against 20 barriers for holes by photoemission on MoS₂ and WS₂ of one or more layers. A change of insulator was 1.31 eV off (root mean square), where 0.5 was allowed and predicting no change gives 1.28. The values were 1.0 eV off, and the worst, one each of TiO₂ and ZnO, 2.5 eV. Three changes of channel on silica were 0.95 eV off, against 0.57. Six conduction edges by internal photoemission were from 0.4 eV too low to 1.4 eV too high. These figures are from before hydrogen was tethered to the anions in the melt. The channel's gap, which the barrier for electrons subtracts, is unchecked, as are the density, the permittivity and the bonds.", "properties": {}}, "caveats": ["The barriers rest on the dipoles of the film's faces, which the potential and the assumed amount of hydrogen set, and the standard errors leave that out. The potential feels no long-range field, and nothing keeps a film unpolarised. So a stack's barriers are for the film's middle, between faces whose own can differ by 2 eV. An insulator that is grown on a sheet may meet it quite differently, and its screening of the sheet's gap isn't included.", "A stack has a gap if r²SCAN gives it over 0.3 eV at its one k-point. The others are averaged in, and the mean is unsound if they are the majority.", "By our own rule, a cell is partly crystallised if its cations' strongest Bragg peak is over half a perfect crystal's. Glassy ones have 0.15 to 0.4 of it, and some lie between.", "The hybrid's gaps of these glasses can miss those of real films by about 2 eV either way. Silica's is 9.9 eV against a measured 8.9 (Afanas'ev and Stesmans, 2000).", "The quick quench leaves defects in some films, such as molecules of water, or silicon with under four anions."], "this_stack": {"electron_barrier_ev": 3.33, "hole_barrier_ev": 0.601, "r2scan_gap_at_one_k_point_ev": 0.942}, "mean_of_all_stacks": {"electron_barrier_ev": 2.909, "hole_barrier_ev": 1.024, "percent_with_a_gap": 100.0}, "partly_crystallised": true, "strongest_bragg_peak_of_the_cations": 0.577, "closest_pair_across_without_hydrogen": {"atoms": "Se–O", "angstrom": 2.77}, "hydrogens_on_no_anion": 0, "oxygens_with_two_or_more_hydrogens": 0, "quench_ps": 14.1, "structure_from_learned_potential": {"lattice_angstrom": [[11.46, 0.0, 0.0], [-5.73, 9.924, 0.0], [0.0, 0.0, 25.435]], "sites_fractional": [["Mo", 0.1597, 0.6629, 0.0655], ["Se", 0.8271, 0.33, 0.001], ["Se", 0.8264, 0.3309, 0.1312], ["Mo", 0.3251, 0.9967, 0.0648], ["Se", 0.9933, 0.6639, 0.0003], ["Se", 0.9945, 0.6642, 0.1308], ["Mo", 0.1596, 0.1643, 0.0649], ["Se", 0.8288, 0.8322, 0.0003], ["Se", 0.8252, 0.8292, 0.13], ["Mo", 0.3251, 0.497, 0.0648], ["Se", 0.9921, 0.1637, 0.0004], ["Se", 0.9939, 0.1629, 0.1309], ["Mo", 0.4938, 0.8315, 0.0646], ["Se", 0.1578, 0.496, 0.0003], ["Se", 0.1605, 0.4976, 0.1311], ["Mo", 0.4904, 0.3286, 0.0641], ["Se", 0.1586, 0.9967, 0.9999], ["Se", 0.1599, 0.999, 0.13], ["Mo", 0.6604, 0.6651, 0.0639], ["Se", 0.3252, 0.3303, 0.9992], ["Se", 0.3253, 0.3313, 0.1292], ["Mo", 0.8272, 0.9972, 0.0658], ["Se", 0.4918, 0.6635, 0.9998], ["Se", 0.4937, 0.6648, 0.1287], ["Mo", 0.66, 0.1647, 0.066], ["Se", 0.3258, 0.8301, 0.9998], ["Se", 0.3276, 0.8303, 0.1291], ["Mo", 0.8277, 0.4969, 0.0654], ["Se", 0.4933, 0.1628, 0.9997], ["Se", 0.4906, 0.1624, 0.1297], ["Mo", 0.9935, 0.8306, 0.0658], ["Se", 0.6607, 0.4965, 0.9996], ["Se", 0.6572, 0.4963, 0.1274], ["Mo", 0.9935, 0.3305, 0.0663], ["Se", 0.6616, 0.9995, 0.0007], ["Se", 0.6595, 0.9973, 0.1306], ["Y", 0.9517, 0.5501, 0.3923], ["O", 0.0075, 0.6416, 0.5446], ["O", 0.0124, 0.0965, 0.3584], ["Y", 0.3822, 0.4282, 0.2845], ["Y", 0.1437, 0.3117, 0.5087], ["O", 0.1614, 0.1061, 0.7486], ["Ta", 0.6692, 0.2931, 0.4462], ["O", 0.3427, 0.0743, 0.3482], ["Y", 0.8581, 0.4027, 0.5535], ["Y", 0.1815, 0.0807, 0.6043], ["Y", 0.4926, 0.4168, 0.687], ["Y", 0.5274, 0.3671, 0.5559], ["O", 0.7925, 0.616, 0.2359], ["O", 0.8526, 0.8885, 0.7612], ["O", 0.1944, 0.618, 0.6695], ["O", 0.3299, 0.9371, 0.4717], ["Y", 0.2641, 0.8643, 0.3871], ["O", 0.7, 0.761, 0.3593], ["Y", 0.4975, 0.0212, 0.5361], ["O", 0.2263, 0.1901, 0.2802], ["O", 0.3994, 0.7874, 0.3681], ["O", 0.0767, 0.1873, 0.5819], ["O", 0.7129, 0.5871, 0.7088], ["O", 0.9472, 0.2089, 0.4779], ["Y", 0.7177, 0.0619, 0.6501], ["O", 0.3488, 0.12, 0.5423], ["O", 0.8094, 0.9495, 0.4422], ["Y", 0.007, 0.1708, 0.764], ["O", 0.6468, 0.3444, 0.6657], ["Y", 0.0325, 0.3237, 0.6304], ["O", 0.8505, 0.4108, 0.464], ["O", 0.9235, 0.1596, 0.6873], ["Y", 0.3206, 0.5072, 0.7986], ["O", 0.9227, 0.2097, 0.262], ["O", 0.3222, 0.3326, 0.8451], ["O", 0.6272, 0.1003, 0.7191], ["Y", 0.0134, 0.7298, 0.2686], ["O", 0.0792, 0.9299, 0.5311], ["Y", 0.6908, 0.3985, 0.2868], ["O", 0.1328, 0.3914, 0.758], ["O", 0.4878, 0.3337, 0.2361], ["O", 0.5488, 0.3624, 0.4557], ["O", 0.9846, 0.6695, 0.713], ["O", 0.6029, 0.8288, 0.6612], ["O", 0.6335, 0.2431, 0.5241], ["O", 0.1895, 0.9, 0.802], ["Y", 0.7093, 0.0708, 0.2651], ["Y", 0.7064, 0.7366, 0.2754], ["Y", 0.8533, 0.6933, 0.517], ["O", 0.9197, 0.4807, 0.6416], ["O", 0.246, 0.5127, 0.2947], ["Y", 0.406, 0.877, 0.7872], ["Y", 0.6222, 0.735, 0.5859], ["Y", 0.9142, 0.8697, 0.3883], ["Y", 0.6476, 0.7431, 0.7297], ["O", 0.1525, 0.6571, 0.4303], ["O", 0.5709, 0.823, 0.7909], ["O", 0.3467, 0.8995, 0.7096], ["Y", 0.9957, 0.0654, 0.2725], ["Y", 0.0393, 0.8861, 0.736], ["O", 0.5146, 0.0263, 0.6206], ["O", 0.5937, 0.1787, 0.2665], ["Y", 0.6135, 0.5424, 0.3985], ["O", 0.6462, 0.121, 0.433], ["Y", 0.2315, 0.1767, 0.3753], ["O", 0.0972, 0.9062, 0.6538], ["O", 0.827, 0.8408, 0.5644], ["O", 0.715, 0.3855, 0.3754], ["O", 0.5341, 0.5291, 0.6157], ["O", 0.0186, 0.3934, 0.3697], ["O", 0.7202, 0.0312, 0.344], ["O", 0.4859, 0.6381, 0.424], ["O", 0.2504, 0.5067, 0.4675], ["O", 0.3648, 0.4013, 0.5271], ["O", 0.1283, 0.9485, 0.4182], ["O", 0.2132, 0.179, 0.4639], ["Y", 0.1921, 0.6493, 0.5153], ["Y", 0.3723, 0.1088, 0.2676], ["Y", 0.6064, 0.8664, 0.3978], ["O", 0.2257, 0.8912, 0.2418], ["O", 0.4768, 0.0745, 0.8238], ["O", 0.6443, 0.9454, 0.5523], ["Ta", 0.4338, 0.5705, 0.4954], ["Y", 0.0938, 0.5631, 0.7435], ["O", 0.0871, 0.4473, 0.5566], ["Y", 0.6781, 0.2105, 0.7874], ["Y", 0.7698, 0.945, 0.8338], ["O", 0.8395, 0.6639, 0.4267], ["O", 0.8421, 0.4168, 0.7543], ["Y", 0.2759, 0.5647, 0.3825], ["Y", 0.0362, 0.4124, 0.286], ["O", 0.0031, 0.0628, 0.8458], ["Y", 0.884, 0.1711, 0.3987], ["O", 0.8409, 0.2171, 0.593], ["O", 0.5975, 0.5108, 0.3145], ["O", 0.6189, 0.625, 0.5067], ["O", 0.0753, 0.7363, 0.345], ["Ta", 0.2198, 0.0226, 0.486], ["Y", 0.46, 0.1192, 0.6823], ["Ta", 0.804, 0.4887, 0.6948], ["O", 0.9384, 0.8568, 0.297], ["O", 0.6928, 0.8537, 0.9073], ["O", 0.4767, 0.256, 0.7507], ["Y", 0.8476, 0.0273, 0.5264], ["O", 0.7783, 0.9344, 0.2417], ["O", 0.495, 0.6415, 0.2496], ["O", 0.4555, 0.5499, 0.7383], ["O", 0.9156, 0.5077, 0.289], ["O", 0.3723, 0.2302, 0.6391], ["O", 0.2741, 0.8058, 0.5812], ["O", 0.2571, 0.6588, 0.7999], ["O", 0.4182, 0.6855, 0.5431], ["Y", 0.0797, 0.7116, 0.6264], ["Y", 0.322, 0.1457, 0.805], ["Y", 0.3884, 0.7982, 0.6463], ["O", 0.3475, 0.3975, 0.3687], ["O", 0.8166, 0.1436, 0.8094], ["O", 0.7423, 0.5059, 0.5587], ["H", 0.7766, 0.599, 0.1988], ["H", 0.493, 0.3337, 0.1983], ["H", 0.4241, 0.6632, 0.2514], ["H", 0.256, 0.8662, 0.2104], ["H", 0.6097, 0.7819, 0.9206], ["H", 0.3175, 0.3302, 0.8829], ["H", 0.0284, 0.1174, 0.877], ["H", 0.1512, 0.8587, 0.8352]]}, "structure_after_r2scan": {"lattice_angstrom": [[11.46, 0.0, 0.0], [-5.73, 9.924, 0.0], [0.0, 0.0, 25.435]], "sites_fractional": [["Mo", 0.1474, 0.6607, 0.0574], ["Se", 0.8136, 0.3272, 0.9926], ["Se", 0.8138, 0.3281, 0.1238], ["Mo", 0.3132, 0.9946, 0.0572], ["Se", 0.9805, 0.6616, 0.9924], ["Se", 0.9822, 0.6615, 0.1232], ["Mo", 0.1466, 0.1614, 0.0573], ["Se", 0.8155, 0.8291, 0.9921], ["Se", 0.8132, 0.8276, 0.1234], ["Mo", 0.314, 0.4953, 0.0574], ["Se", 0.9794, 0.161, 0.9924], ["Se", 0.9805, 0.1604, 0.1234], ["Mo", 0.482, 0.8289, 0.0569], ["Se", 0.1464, 0.4938, 0.9922], ["Se", 0.1476, 0.4946, 0.1233], ["Mo", 0.4792, 0.3268, 0.0572], ["Se", 0.146, 0.9942, 0.992], ["Se", 0.1472, 0.9961, 0.1229], ["Mo", 0.648, 0.6629, 0.0567], ["Se", 0.3133, 0.328, 0.9921], ["Se", 0.3129, 0.3283, 0.1227], ["Mo", 0.8136, 0.9939, 0.0579], ["Se", 0.4806, 0.6614, 0.9917], ["Se", 0.4815, 0.6625, 0.1222], ["Mo", 0.6469, 0.1614, 0.0583], ["Se", 0.3139, 0.8279, 0.9917], ["Se", 0.315, 0.8277, 0.1218], ["Mo", 0.8146, 0.4944, 0.0577], ["Se", 0.4807, 0.1607, 0.992], ["Se", 0.4786, 0.1598, 0.123], ["Mo", 0.9804, 0.8281, 0.0581], ["Se", 0.6476, 0.4943, 0.992], ["Se", 0.6462, 0.4947, 0.1213], ["Mo", 0.9802, 0.3275, 0.0581], ["Se", 0.6487, 0.9964, 0.9922], ["Se", 0.6472, 0.9944, 0.1235], ["Y", 0.9558, 0.5551, 0.396], ["O", 0.0112, 0.6435, 0.5481], ["O", 0.0188, 0.1011, 0.3625], ["Y", 0.3861, 0.4303, 0.2871], ["Y", 0.144, 0.3109, 0.5125], ["O", 0.1627, 0.1076, 0.7536], ["Ta", 0.6739, 0.2944, 0.4474], ["O", 0.3473, 0.0763, 0.3493], ["Y", 0.859, 0.3983, 0.5557], ["Y", 0.1857, 0.0834, 0.6065], ["Y", 0.5025, 0.4114, 0.6899], ["Y", 0.5292, 0.3667, 0.5561], ["O", 0.7959, 0.6239, 0.2342], ["O", 0.8558, 0.8842, 0.7641], ["O", 0.1983, 0.6091, 0.6698], ["O", 0.3342, 0.9403, 0.4737], ["Y", 0.2675, 0.8658, 0.3896], ["O", 0.7009, 0.7613, 0.3621], ["Y", 0.4956, 0.0179, 0.5403], ["O", 0.2297, 0.1925, 0.2829], ["O", 0.4033, 0.7897, 0.3703], ["O", 0.0857, 0.1958, 0.5875], ["O", 0.7212, 0.5827, 0.7117], ["O", 0.9472, 0.2103, 0.4813], ["Y", 0.7224, 0.0644, 0.6582], ["O", 0.3519, 0.1228, 0.5441], ["O", 0.8111, 0.9529, 0.4441], ["Y", 0.0176, 0.1831, 0.7697], ["O", 0.657, 0.3324, 0.6751], ["Y", 0.036, 0.3319, 0.6339], ["O", 0.8534, 0.4157, 0.4664], ["O", 0.9276, 0.1765, 0.6948], ["Y", 0.3392, 0.521, 0.8027], ["O", 0.9299, 0.2148, 0.2634], ["O", 0.3321, 0.3379, 0.8468], ["O", 0.6102, 0.0732, 0.7286], ["Y", 0.0162, 0.7335, 0.2702], ["O", 0.0826, 0.9315, 0.5342], ["Y", 0.695, 0.4007, 0.2887], ["O", 0.1448, 0.4016, 0.7671], ["O", 0.4885, 0.3344, 0.237], ["O", 0.5515, 0.3614, 0.4563], ["O", 0.9943, 0.6707, 0.7154], ["O", 0.6113, 0.83, 0.6634], ["O", 0.6357, 0.239, 0.5236], ["O", 0.1977, 0.9053, 0.8034], ["Y", 0.7163, 0.0743, 0.2663], ["Y", 0.7091, 0.7396, 0.2778], ["Y", 0.8557, 0.6912, 0.5199], ["O", 0.9258, 0.4792, 0.6436], ["O", 0.2517, 0.5154, 0.2974], ["Y", 0.426, 0.8871, 0.7857], ["Y", 0.625, 0.7316, 0.5882], ["Y", 0.9147, 0.8731, 0.3923], ["Y", 0.6537, 0.737, 0.731], ["O", 0.1575, 0.6604, 0.4329], ["O", 0.5761, 0.8118, 0.7939], ["O", 0.3405, 0.8859, 0.7093], ["Y", 0.9994, 0.0686, 0.278], ["Y", 0.0456, 0.8884, 0.7387], ["O", 0.5229, 0.0242, 0.6248], ["O", 0.5977, 0.18, 0.2661], ["Y", 0.6148, 0.5442, 0.4006], ["O", 0.6604, 0.1285, 0.4295], ["Y", 0.2375, 0.1788, 0.3787], ["O", 0.1044, 0.9101, 0.6566], ["O", 0.8283, 0.8417, 0.5654], ["O", 0.7218, 0.3917, 0.3766], ["O", 0.5394, 0.5257, 0.6188], ["O", 0.0202, 0.3972, 0.3724], ["O", 0.7312, 0.0288, 0.3435], ["O", 0.4883, 0.6426, 0.4279], ["O", 0.2511, 0.5062, 0.4704], ["O", 0.3659, 0.3992, 0.5284], ["O", 0.132, 0.9495, 0.4198], ["O", 0.2132, 0.1789, 0.4664], ["Y", 0.1928, 0.6483, 0.5181], ["Y", 0.3757, 0.1115, 0.2692], ["Y", 0.6102, 0.8703, 0.4003], ["O", 0.2234, 0.8994, 0.2385], ["O", 0.4837, 0.0755, 0.8284], ["O", 0.6343, 0.9342, 0.5482], ["Ta", 0.4339, 0.57, 0.4989], ["Y", 0.1101, 0.5728, 0.7469], ["O", 0.0859, 0.4464, 0.5585], ["Y", 0.6804, 0.2115, 0.7899], ["Y", 0.7754, 0.9426, 0.8344], ["O", 0.844, 0.6678, 0.4295], ["O", 0.855, 0.4176, 0.759], ["Y", 0.2805, 0.5688, 0.3857], ["Y", 0.0405, 0.4166, 0.2897], ["O", 0.0054, 0.0655, 0.8515], ["Y", 0.886, 0.1743, 0.4019], ["O", 0.8403, 0.2095, 0.5962], ["O", 0.6032, 0.5157, 0.3157], ["O", 0.6185, 0.6197, 0.5096], ["O", 0.0837, 0.7334, 0.3448], ["Ta", 0.222, 0.0233, 0.4885], ["Y", 0.4549, 0.1079, 0.6852], ["Ta", 0.8152, 0.4863, 0.699], ["O", 0.9396, 0.8575, 0.3009], ["O", 0.6702, 0.8404, 0.9073], ["O", 0.4763, 0.247, 0.7534], ["Y", 0.8417, 0.027, 0.529], ["O", 0.784, 0.937, 0.2406], ["O", 0.4988, 0.639, 0.2466], ["O", 0.463, 0.5445, 0.7401], ["O", 0.9177, 0.5095, 0.286], ["O", 0.3806, 0.2268, 0.6413], ["O", 0.2804, 0.8094, 0.5829], ["O", 0.275, 0.6714, 0.8016], ["O", 0.4149, 0.6752, 0.5504], ["Y", 0.0868, 0.7146, 0.6297], ["Y", 0.3256, 0.1459, 0.8093], ["Y", 0.393, 0.7907, 0.6463], ["O", 0.3554, 0.4012, 0.3713], ["O", 0.8167, 0.1393, 0.8121], ["O", 0.7444, 0.5023, 0.5612], ["H", 0.7724, 0.6041, 0.1978], ["H", 0.5057, 0.3401, 0.1998], ["H", 0.4279, 0.6606, 0.2505], ["H", 0.2553, 0.874, 0.2078], ["H", 0.5751, 0.7916, 0.8998], ["H", 0.3084, 0.3266, 0.8836], ["H", 0.0242, 0.1221, 0.882], ["H", 0.1682, 0.8565, 0.836]]}, "definitions": "The barrier for holes is the channel's valence edge less the insulator's, and that for electrons is the insulator's conduction edge less the channel's. By our own rule, the glass's valence edge passes over one filled level for every 20 anions, which in oxides usually puts it 0.2 to 0.7 eV under the highest, and with nitrogen can put it further. Its conduction edge passes over up to as many empty levels that are spread over fewer than ten atoms.", "run_times": ["r²SCAN and HSE06 on the channel in our DFT code, 2 runs (3 to 12 atoms): 10 to 58 s each on 16 vCPUs (AMD EPYC).", "melt, quench and vibrations of the glass with PET-MAD, 6 runs (99 atoms): 1,136 to 1,350 s each on 4 vCPUs (AMD EPYC, Intel Xeon).", "r²SCAN relaxation of the glass in our DFT code, 6 runs (99 atoms): 85 to 481 s each on 16 vCPUs (AMD EPYC, Intel Xeon).", "levels of the glass in our DFT code, once with HSE06 and twice with dielectric-dependent PBE0, 6 runs (99 atoms): 173 to 335 s each on 16 vCPUs (AMD EPYC).", "melt and quench of the film with PET-MAD, 16 runs (126 atoms): 772 to 1,404 s each on 4 vCPUs (AMD EPYC, Intel Xeon).", "relaxation of the sheet on the film with PET-MAD and D3, 16 runs (162 atoms): 324 to 1,175 s each on 4 vCPUs (AMD EPYC, Intel Xeon).", "r²SCAN+rVV10 relaxation of the stack in our DFT code, 16 runs (162 atoms): 83 to 150 s each on 16 vCPUs (AMD EPYC)."]}